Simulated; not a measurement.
{"material": "Ru(0001) on Li-ended LiAlO₂(101) (γ-LiAlO₂ structure)", "family": "metal films on oxides and halides", "design": {"metal": "Ru(0001)", "substrate": "LiAlO2(101):Li"}, "interface": "Ru(0001) on Li-ended LiAlO₂(101) (γ-LiAlO₂ structure)", "metal_structure": "hcp", "model": "A clean film on a clean face, at 0 K. It is strained to a common cell with at least six of its atoms to a layer, and never to a smaller one or a multiple of that, even where the two lattices match, so it usually meets the face at many different sites. The work of adhesion is the work to part them, or twice the metal's surface energy if that is less. The contact angle follows from it by the Young–Dupré equation.", "method": "r²SCAN+rVV10 with PAW at 450 eV, in the DFT code. The learned potential PET-MAD searched for the face's reconstruction and the film's placing, and DFT relaxed the lowest that it found, with the ceramic's lower half held and the film's outer layers rigid. There is no dipole correction. Each material's crystal and surface energy, and an insulator's band edges, were calculated once beforehand, and aren't among this design's timed runs.", "check_against_measurements": {"summary": "The work of adhesion was compared with published wetting, mostly read at second hand (Harding 1970, Ogino 1973, Li 1992, Gladkikh 2015, and others). Nearly all is of liquid drops, whose works were divided by 0.78, the median ratio of the liquids' measured tensions to the calculated surface energies. On 46 pairs, changes were 0.73 J/m² off, against 0.84 for predicting none, but changes of substrate alone were no better than predicting none, and Fe, Co and Ni on silica came out about 1 J/m² too low. So the least change is supported only for a change of metal. A single contact angle, fitted to all pairs, does better, at 0.60. Pairs that reacted in the laboratory were left out, though some are allowed here, such as Ti on MgO. The angle was not scored, and the height and the barrier are unchecked. Three pairs that were found later, on Y₂O₃ and BaTiO₃, were missed by 0.4 to 0.6 J/m², and leave those figures nearly as they are. Only 16 of the listed crystals were compared, so the rest are unchecked, as are films of Sb, Bi and compounds.", "properties": {"work of adhesion": {"bar": "missed, with an error in a change of 0.73 J/m² where at most 0.45 was allowed, and 73% of signs right where 80% were needed", "least_change_taken_as_resolved": "0.8 J/m²"}}, "failed": {"a work of adhesion's change between two substrates": "an error in a change of 0.68 J/m², against a bar of 0.45 and 0.60 for predicting no change"}}, "warnings": ["This face's ending names its highest atoms, or an ionic crystal's highest cation, which needn't make up its whole outer plane."], "work_of_adhesion_J_per_m2": 0.86, "work_to_part_J_per_m2": 0.86, "work_to_part_before_sides_relax_J_per_m2": 1.25, "work_to_part_by_PET_MAD_J_per_m2": 0.56, "given_back_as_sides_relax_J_per_m2": {"film": 0.07, "ceramic": 0.31}, "contact_angle_degrees": 137, "metal_surface_energy_J_per_m2": 3.24, "ceramic_surface_energy_mean_of_both_faces_J_per_m2": 1.73, "first_layer_above_highest_ceramic_atom_angstrom": 2.05, "first_layer_to_nearest_ceramic_atom": {"Ru–O": {"least_angstrom": 2.11, "mean_angstrom": 3.05, "film_atoms": 13, "film_atoms_near_the_least": 2, "near_means_within_angstrom": 0.35}, "Ru–Al": {"least_angstrom": 3.56, "mean_angstrom": 4.13, "film_atoms": 13, "film_atoms_near_the_least": 5, "near_means_within_angstrom": 0.35}, "Ru–Li": {"least_angstrom": 2.52, "mean_angstrom": 2.9, "film_atoms": 13, "film_atoms_near_the_least": 7, "near_means_within_angstrom": 0.35}}, "in_the_top_angstrom_of_a_cell_of_the_bare_face": "2 Li and 2 O", "area_angstrom2": 83.1, "film_principal_strains": [0.0583, -0.04], "angle_as_laid_between_film_shortest_in_plane_bond_and_face_shortest_repeat_degrees": 12.7, "k_mesh": [3, 3, 1], "electron_barrier_with_HSE06_edges_eV": 2.69, "ceramic_HSE06_gap_on_its_mesh_eV": 6.59, "barrier_range_over_the_middle_atoms_eV": 0.28, "barrier_definition": "The bulk's HSE06 conduction edge, lined up on the electrostatic potential at the slab's middle atoms, less the slab's r²SCAN+rVV10 Fermi level. The range is the span of those atoms' line-ups. That span is between single sites of a thin, relaxed slab, and isn't the mean's error. In 173 test designs the innermost atoms alone moved the mean by at most about 0.25 eV.", "bulk_HSE06_and_r2SCAN_edges_seconds_on_16_CPUs": 29, "crystals": ["LiAlO₂ is indexed in P41212, with a = 5.143 Å, c = 6.233 Å, as DFT relaxed it. It started from the Crystallography Open Database's entry 4002659, which PET-MAD relaxed first."], "structure_relaxed_by_PET_MAD": {"cell_angstrom": [[-8.081, 5.143, 0.0], [-8.081, -5.143, 0.0], [0.0, 0.0, 30.785]], "elements": ["O", "O", "Al", "Al", "O", "O", "O", "O", "Al", "Al", "Al", "Al", "O", "O", "O", "O", "Al", "Al", "O", "O", "Li", "Li", "O", "O", "Li", "Li", "Li", "Li", "O", "O", "Li", "Li", "O", "O", "Al", "Al", "O", "O", "O", "O", "Al", "Al", "Al", "Al", "O", "O", "O", "O", "Al", "Al", "O", "O", "Li", "Li", "O", "O", "Li", "Li", "Li", "Li", "O", "O", "Li", "Li", "O", "O", "Al", "Al", "O", "O", "O", "O", "Al", "Al", "Al", "Al", "O", "O", "O", "O", "Al", "Al", "O", "O", "Li", "Li", "O", "O", "Li", "Li", "Li", "Li", "O", "O", "Li", "Li", "Ru", "Ru", "Ru", "Ru", "Ru", "Ru", "Ru", "Ru", "Ru", "Ru", "Ru", "Ru", "Ru", "Ru", "Ru", "Ru", "Ru", "Ru", "Ru", "Ru", "Ru", "Ru", "Ru", "Ru", "Ru", "Ru", "Ru", "Ru", "Ru", "Ru", "Ru", "Ru", "Ru", "Ru", "Ru", "Ru", "Ru", "Ru", "Ru", "Ru", "Ru", "Ru", "Ru", "Ru", "Ru", "Ru", "Ru", "Ru", "Ru", "Ru", "Ru", "Ru"], "positions_angstrom": [[-4.962, 1.299, 5.5], [-13.043, 1.299, 5.5], [-6.441, 0.74, 6.029], [-14.522, 0.74, 6.029], [-7.016, 4.312, 5.919], [-7.016, -0.831, 5.919], [-2.26, 0.896, 6.5], [-10.341, 0.896, 6.5], [-10.308, -0.763, 6.811], [-2.227, -0.763, 6.811], [-3.824, 1.706, 6.714], [-11.905, 1.706, 6.714], [-11.701, -1.706, 6.876], [-3.62, -1.706, 6.876], [-7.287, 1.692, 7.191], [-7.287, -3.451, 7.191], [-7.358, 3.442, 7.348], [-7.358, -1.701, 7.348], [-9.054, -1.447, 7.739], [-9.054, 3.696, 7.739], [-9.127, -3.544, 7.747], [-9.127, 1.598, 7.747], [-4.386, 1.087, 8.312], [-12.467, 1.087, 8.312], [-12.678, -0.965, 8.351], [-4.598, -0.965, 8.351], [-6.155, 1.641, 8.861], [-6.155, -3.502, 8.861], [-6.369, 3.68, 8.8], [-6.369, -1.463, 8.8], [-9.802, -1.612, 9.482], [-9.802, 3.531, 9.482], [-9.837, -3.651, 9.534], [-9.837, 1.491, 9.534], [-3.392, 0.911, 9.764], [-11.473, 0.911, 9.764], [-11.474, -0.849, 9.971], [-3.394, -0.849, 9.971], [-7.113, 0.866, 10.343], [-7.113, -4.277, 10.343], [-6.919, 4.253, 10.374], [-6.919, -0.89, 10.374], [-8.608, -3.472, 10.778], [-8.608, 1.671, 10.778], [-8.402, -1.718, 10.824], [-8.402, 3.424, 10.824], [-4.084, 1.718, 11.161], [-12.164, 1.718, 11.161], [-12.158, -1.671, 11.372], [-4.077, -1.671, 11.372], [-13.783, -1.07, 11.648], [-5.703, -1.074, 11.653], [-5.737, 0.964, 11.775], [-13.813, 0.979, 11.831], [-9.143, -4.036, 12.359], [-9.163, 1.082, 12.345], [-9.327, -0.979, 12.367], [-9.3, 4.168, 12.368], [-2.871, 1.612, 12.804], [-10.963, 1.589, 12.802], [-11.157, -1.494, 12.806], [-3.043, -1.504, 12.793], [-6.495, 3.527, 13.317], [-6.47, -1.548, 13.388], [-6.509, 1.501, 13.429], [-6.478, -3.583, 13.54], [-8.103, -4.223, 13.773], [-8.132, 0.901, 13.766], [-8.157, -0.854, 14.012], [-8.105, 4.302, 13.969], [-3.776, 0.852, 14.359], [-11.889, 0.859, 14.361], [-11.712, -0.91, 14.365], [-3.512, -0.907, 14.363], [-5.305, 1.641, 14.714], [-13.338, 1.723, 14.819], [-13.2, -1.729, 14.859], [-5.01, -1.664, 14.935], [-8.788, -3.441, 15.212], [-8.791, 1.716, 15.199], [-8.902, -1.671, 15.413], [-8.735, 3.484, 15.427], [-10.511, -1.074, 15.592], [-2.276, -1.022, 15.596], [-2.356, 0.93, 15.848], [-10.476, 0.91, 15.858], [-5.972, 1.025, 16.196], [-13.974, 1.21, 16.369], [-13.762, -0.564, 16.335], [-4.993, -0.457, 16.534], [-6.323, 2.622, 16.83], [-6.534, -2.283, 16.786], [-7.548, 3.958, 16.664], [-7.998, -1.179, 16.821], [-7.731, -4.448, 16.585], [-7.746, 0.626, 16.514], [-9.071, 2.052, 18.945], [-11.554, 2.801, 18.94], [-13.44, 0.891, 18.792], [-15.342, -1.149, 18.815], [-13.965, 3.682, 19.076], [-15.916, 1.691, 19.033], [-17.808, -0.298, 18.948], [-16.515, 4.324, 18.837], [-18.404, 2.387, 18.958], [-20.238, 0.49, 18.997], [-18.994, 5.249, 18.925], [-20.841, 3.241, 18.964], [-14.629, 6.341, 18.938], [-16.762, -1.522, 20.99], [-11.184, 4.366, 21.019], [-13.043, 2.333, 21.01], [-14.886, 0.367, 20.957], [-13.661, 5.23, 21.068], [-15.547, 3.255, 21.038], [-17.395, 1.196, 21.035], [-16.149, 5.923, 20.97], [-18.014, 4.008, 20.985], [-19.874, 2.024, 21.042], [-10.542, 1.608, 21.001], [-12.426, -0.314, 20.963], [-22.384, 2.817, 20.972], [-9.073, 2.03, 23.157], [-11.56, 2.821, 23.157], [-13.424, 0.843, 23.157], [-15.289, -1.135, 23.157], [-14.046, 3.612, 23.157], [-15.911, 1.634, 23.157], [-17.775, -0.344, 23.157], [-16.532, 4.403, 23.157], [-18.397, 2.425, 23.157], [-20.262, 0.447, 23.157], [-19.019, 5.194, 23.157], [-20.883, 3.216, 23.157], [-14.668, 6.381, 23.157], [-16.74, -1.531, 25.285], [-11.145, 4.403, 25.285], [-13.01, 2.425, 25.285], [-14.875, 0.447, 25.285], [-13.632, 5.194, 25.285], [-15.496, 3.216, 25.285], [-17.361, 1.239, 25.285], [-16.118, 5.986, 25.285], [-17.983, 4.008, 25.285], [-19.848, 2.03, 25.285], [-10.524, 1.634, 25.285], [-12.388, -0.344, 25.285], [-22.334, 2.821, 25.285]]}, "structure_relaxed_by_DFT": {"cell_angstrom": [[-8.081, 5.143, 0.0], [-8.081, -5.143, 0.0], [0.0, 0.0, 30.785]], "elements": ["O", "O", "Al", "Al", "O", "O", "O", "O", "Al", "Al", "Al", "Al", "O", "O", "O", "O", "Al", "Al", "O", "O", "Li", "Li", "O", "O", "Li", "Li", "Li", "Li", "O", "O", "Li", "Li", "O", "O", "Al", "Al", "O", "O", "O", "O", "Al", "Al", "Al", "Al", "O", "O", "O", "O", "Al", "Al", "O", "O", "Li", "Li", "O", "O", "Li", "Li", "Li", "Li", "O", "O", "Li", "Li", "O", "O", "Al", "Al", "O", "O", "O", "O", "Al", "Al", "Al", "Al", "O", "O", "O", "O", "Al", "Al", "O", "O", "Li", "Li", "O", "O", "Li", "Li", "Li", "Li", "O", "O", "Li", "Li", "Ru", "Ru", "Ru", "Ru", "Ru", "Ru", "Ru", "Ru", "Ru", "Ru", "Ru", "Ru", "Ru", "Ru", "Ru", "Ru", "Ru", "Ru", "Ru", "Ru", "Ru", "Ru", "Ru", "Ru", "Ru", "Ru", "Ru", "Ru", "Ru", "Ru", "Ru", "Ru", "Ru", "Ru", "Ru", "Ru", "Ru", "Ru", "Ru", "Ru", "Ru", "Ru", "Ru", "Ru", "Ru", "Ru", "Ru", "Ru", "Ru", "Ru", "Ru", "Ru"], "positions_angstrom": [[-4.962, 1.299, 5.5], [-13.043, 1.299, 5.5], [-6.441, 0.74, 6.029], [-14.522, 0.74, 6.029], [-7.016, 4.312, 5.919], [-7.016, -0.831, 5.919], [-2.26, 0.896, 6.5], [-10.341, 0.896, 6.5], [-10.308, -0.763, 6.811], [-2.227, -0.763, 6.811], [-3.824, 1.706, 6.714], [-11.905, 1.706, 6.714], [-11.701, -1.706, 6.876], [-3.62, -1.706, 6.876], [-7.287, 1.692, 7.191], [-7.287, -3.451, 7.191], [-7.358, 3.442, 7.348], [-7.358, -1.701, 7.348], [-9.054, -1.447, 7.739], [-9.054, 3.696, 7.739], [-9.127, -3.544, 7.747], [-9.127, 1.598, 7.747], [-4.386, 1.087, 8.312], [-12.467, 1.087, 8.312], [-12.678, -0.965, 8.351], [-4.598, -0.965, 8.351], [-6.155, 1.641, 8.861], [-6.155, -3.502, 8.861], [-6.369, 3.68, 8.8], [-6.369, -1.463, 8.8], [-9.802, -1.612, 9.482], [-9.802, 3.531, 9.482], [-9.837, -3.651, 9.534], [-9.837, 1.491, 9.534], [-3.392, 0.911, 9.764], [-11.473, 0.911, 9.764], [-11.474, -0.849, 9.971], [-3.394, -0.849, 9.971], [-7.113, 0.866, 10.343], [-7.113, -4.277, 10.343], [-6.919, 4.253, 10.374], [-6.919, -0.89, 10.374], [-8.608, -3.472, 10.778], [-8.608, 1.671, 10.778], [-8.402, -1.718, 10.824], [-8.402, 3.424, 10.824], [-4.084, 1.718, 11.161], [-12.164, 1.718, 11.161], [-12.158, -1.671, 11.372], [-4.077, -1.671, 11.372], [-13.782, -1.067, 11.643], [-5.702, -1.071, 11.648], [-5.733, 0.964, 11.787], [-13.809, 0.971, 11.822], [-9.157, -4.052, 12.343], [-9.166, 1.068, 12.337], [-9.331, -0.984, 12.375], [-9.307, 4.171, 12.361], [-2.879, 1.607, 12.817], [-10.961, 1.581, 12.792], [-11.155, -1.512, 12.808], [-3.042, -1.511, 12.787], [-6.491, 3.519, 13.316], [-6.48, -1.569, 13.366], [-6.509, 1.5, 13.436], [-6.483, -3.594, 13.508], [-8.108, -4.235, 13.75], [-8.132, 0.898, 13.757], [-8.147, -0.859, 14.011], [-8.111, 4.29, 13.944], [-3.802, 0.836, 14.373], [-11.886, 0.84, 14.332], [-11.704, -0.93, 14.374], [-3.522, -0.92, 14.355], [-5.322, 1.634, 14.742], [-13.333, 1.696, 14.783], [-13.204, -1.737, 14.86], [-5.024, -1.684, 14.915], [-8.8, -3.452, 15.176], [-8.788, 1.716, 15.185], [-8.893, -1.692, 15.407], [-8.755, 3.486, 15.404], [-10.489, -1.071, 15.59], [-2.29, -1.026, 15.583], [-2.365, 0.933, 15.839], [-10.473, 0.912, 15.814], [-5.989, 1.022, 16.235], [-13.98, 1.215, 16.336], [-13.778, -0.561, 16.301], [-4.883, -0.408, 16.5], [-6.394, 2.646, 16.781], [-6.394, -2.185, 16.589], [-7.588, 3.996, 16.642], [-7.954, -1.237, 16.813], [-7.728, -4.423, 16.514], [-7.765, 0.587, 16.465], [-9.086, 2.069, 18.856], [-11.539, 2.86, 18.854], [-13.433, 0.93, 18.736], [-15.332, -1.106, 18.786], [-13.995, 3.67, 18.966], [-15.925, 1.744, 18.929], [-17.796, -0.304, 18.866], [-16.516, 4.38, 18.809], [-18.419, 2.416, 18.876], [-20.233, 0.514, 18.907], [-19.011, 5.248, 18.842], [-20.833, 3.277, 18.876], [-14.614, 6.357, 18.855], [-16.759, -1.534, 20.899], [-11.171, 4.414, 20.888], [-13.033, 2.407, 20.894], [-14.896, 0.444, 20.862], [-13.657, 5.2, 20.953], [-15.537, 3.238, 20.952], [-17.386, 1.229, 20.916], [-16.144, 5.996, 20.88], [-18.017, 4.034, 20.892], [-19.874, 2.042, 20.928], [-10.539, 1.62, 20.888], [-12.427, -0.314, 20.868], [-22.356, 2.835, 20.875], [-9.063, 2.06, 23.015], [-11.55, 2.851, 23.015], [-13.415, 0.873, 23.015], [-15.279, -1.105, 23.015], [-14.036, 3.642, 23.015], [-15.901, 1.664, 23.015], [-17.766, -0.314, 23.015], [-16.522, 4.433, 23.015], [-18.387, 2.455, 23.015], [-20.252, 0.477, 23.015], [-19.009, 5.224, 23.015], [-20.874, 3.246, 23.015], [-14.658, 6.411, 23.015], [-16.73, -1.501, 25.143], [-11.136, 4.433, 25.143], [-13.0, 2.455, 25.143], [-14.865, 0.477, 25.143], [-13.622, 5.224, 25.143], [-15.487, 3.246, 25.143], [-17.351, 1.268, 25.143], [-16.108, 6.016, 25.143], [-17.973, 4.038, 25.143], [-19.838, 2.06, 25.143], [-10.514, 1.664, 25.143], [-12.379, -0.314, 25.143], [-22.324, 2.851, 25.143]]}, "run_times": ["search of a film's placings with PET-MAD (148 atoms): 163 s on 16 vCPUs (AMD EPYC).", "r²SCAN+rVV10 relaxation of a slab, 5 runs (52 to 148 atoms): 53 to 530 s each on 16 vCPUs (AMD EPYC, Intel Xeon).", "r²SCAN+rVV10 levels of a slab (148 atoms): 100 s on 16 vCPUs (AMD EPYC)."]}